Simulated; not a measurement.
{"formula": "LiRhI4", "space_group": "C2/m", "property": "orbital make-up of the electronic states", "method": {"name": "r²SCAN+rVV10, with Löwdin's projections of the states", "program": "our DFT code", "known_error": "In our tests on 61 crystals, our DFT code and VASP agreed within 0.05 eV on a centre and 1 point on a share nine times in ten, but another choice of orbitals often changes a share by 10 to 60% of itself, and typically moves a centre by 0.1 eV, or by 0.3 for an early metal's d and 0.7 for a metal's p."}, "notes": ["Our DFT code projects the states on free atoms' orbitals, made orthogonal by Löwdin's method, and our own script averages over energy, so counts and shares are approximate.", "A shell's centre is the mean energy of the middle 80% of its filled states, over all its element's atoms, and its marks are the means around their 10% and 90% points. Its count includes its share of the bonds, so a formally empty shell has one too.", "Energies are from the valence-band top, and states are counted down to −12 eV, or −17 for I 5p. A shell may have gaps between its marks, so its centre is a mean and needn't be a level. Weight in a distant band can pull a mark far out, and the centre too.", "The shares of the highest filled and the lowest empty state are means over any states that are degenerate with them. Those within 0.3 eV can differ, since a flatter band nearby can outweigh that state.", "The rest of the states lies in shells that aren't named, such as most elements' outer s, or in no orbital, as between the atoms. Most metals' empty p shells aren't projected on, so their neighbours' counts and shares take in part of that weight.", "These states are calculated without spin–orbit coupling, which would split I 5p."], "caution": "The crystal's structure or ground state is in some doubt; see the notes after the results.", "values": {"filled_shells": {"Rh 4d": {"electrons_per_atom": 8.0, "centre_eV": -2.62, "lower_mark_eV": -4.5, "upper_mark_eV": -0.9}, "I 5p": {"electrons_per_atom": 5.2, "centre_eV": -2.63, "lower_mark_eV": -4.7, "upper_mark_eV": -0.8}}, "shares_within_0.3_eV_of_the_valence_band_top_percent": {"I 5p": 83, "Rh 4d": 16, "the rest": 1}, "shares_within_0.3_eV_of_the_conduction_band_bottom_percent": {"I 5p": 51, "Rh 4d": 44, "the rest": 5}, "shares_of_the_highest_filled_state_percent": {"I 5p": 84, "Rh 4d": 16}, "shares_of_the_lowest_empty_state_percent": {"I 5p": 48, "Rh 4d": 47, "the rest": 5}}, "structure": {"cell": {"a": 12.917, "b": 3.994, "c": 7.066, "beta": 99.96}, "sites": [["Li", "2a", 0, 0, 0], ["Rh", "2d", 0, 0.5, 0.5], ["I", "4i", 0.1161, 0, 0.3905], ["I", "4i", 0.375, 0, 0.1503]], "relaxed_in": "r²SCAN+rVV10", "starting_structure": "a calculated one from the Alexandria database"}, "ground_state": {"method": "r²SCAN+rVV10", "program": "our DFT code", "energy_above_hull_meV_per_atom": 34, "magnetic_order": "none"}, "notes_on_the_results": {"notes": ["The remaining notes are on the crystal's structure and ground state.", "In our tests on compounds of Rh, Ir, Pd, Pt or Au with oxygen or a halogen, so narrow a gap in r²SCAN+rVV10 was typically 45 to 65% narrower than HSE06's, which may itself be too wide."]}, "run_times": {"this_property": ["Our DFT code, r²SCAN+rVV10 single point with density of states (6 atoms, 320 k-points, 1,800-point k-mesh for the density of states): 54 s on 16 vCPUs (Intel Xeon)."]}}